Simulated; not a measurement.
{"formula": "Zr3RhS", "space_group": "Cmcm", "property": "relaxed structure and formation energy", "method": {"name": "r²SCAN", "program": "dft", "known_error": "On compounds other than oxides and halides in our tests, it missed measured formation enthalpies by 0.06 eV per atom and volumes by 1.6% on average. Its competing phases and elements may have used one too. Put on one zero, their energies agreed within 0.13 meV per atom in nine of ten, but about one magnetic run in fifty ended in another state."}, "notes": ["A learned potential took the relaxation's first steps, and DFT finished it. No distortion of lower symmetry was looked for, except any that an order of spins or orbitals brings, so the crystal may be unstable against one.", "The hull is built from a list of measured and predicted phases of these elements, in the same method. Most of those were relaxed by a learned potential and then loosely by DFT, which in a few left the potential's cell as it was.", "In our tests the cohesive energies of 22 transition metals missed by 0.4 eV per atom on average, and a compound carries its elements' errors in proportion.", "The states at the Fermi level are averaged over about 0.1 eV.", "A label such as Zr1 counts that element's sites, in the structure's order.", "Our list of phases has no other structure of this formula, so none was compared."], "structure": {"cell": {"a": 3.503, "b": 11.843, "c": 9.451}, "sites": [["Zr", "4c", 0, 0.0738, 0.25], ["Zr", "8f", 0, 0.3509, 0.0736], ["Rh", "4c", 0, 0.7462, 0.25], ["S", "4a", 0, 0, 0]], "relaxed_in": "r²SCAN", "before_relaxation": {"source": "a calculated one from the Open Quantum Materials Database", "space_group": "Cmcm", "cell": {"a": 3.527, "b": 11.832, "c": 9.482}, "sites": [["Zr", "4c", 0, 0.0729, 0.25], ["Zr", "8f", 0, 0.3512, 0.0717], ["Rh", "4c", 0, 0.7476, 0.25], ["S", "4a", 0, 0, 0]]}}, "values": {"formation_energy_eV_per_atom": -1.116, "energy_above_hull_meV_per_atom": 0, "cohesive_energy_eV_per_atom": 6.21, "band_gap_eV": 0.0, "states_at_fermi_level_per_eV_per_atom": 0.38, "unenhanced_sommerfeld_coefficient_mJ_per_K2_per_mol_of_atoms": 0.89, "density_g_per_cm3": 6.92, "volume_Å3_per_atom": 19.6, "magnetic_order": "none", "dimensions_of_bonding": 3, "is_polar": false, "nearest_neighbours_Å": {"Zr–S": 2.52, "Zr–Rh": 2.69}, "neighbours": {"Zr1": "2 S at 2.52 Å, 2 Rh at 2.69 Å and 12 Zr at 3.50 to 3.68 Å", "Zr2": "2 S at 2.58 Å, 3 Rh (2 at 2.72 and 1 at 3.27 Å) and 11 Zr at 3.27 to 3.80 Å", "Rh": "8 Zr (2 at 2.69, 4 at 2.72 and 2 at 3.27 Å)", "S": "6 Zr (2 at 2.52 and 4 at 2.58 Å) [SZr₆ octahedron, angles 85 to 95°]"}, "shortest_distances_of_other_pairs_Å": {"Rh–Rh": 3.5}, "lowest_mixture_of_other_formulas": [{"formula": "Zr6RhS2", "space_group": "Pnnm", "share_of_atoms": 0.6, "formation_energy_eV_per_atom": -1.036, "structure_is_by_analogy": true}, {"formula": "ZrRh", "space_group": "Pnma", "share_of_atoms": 0.267, "formation_energy_eV_per_atom": -0.871, "structure_is_from": "the Materials Project"}, {"formula": "ZrS", "space_group": "P-6m2", "share_of_atoms": 0.133, "formation_energy_eV_per_atom": -1.859, "structure_is_by_analogy": true}], "energy_above_that_mixture_meV_per_atom": -14}, "notes_on_the_results": {"notes": ["The formation energy is relative to ω-Zr (lower in r²SCAN than its usual form), fcc Rh and orthorhombic S₈.", "The relaxed crystal is itself among the listed phases, one from OQMD.", "No lower state came from starting with parallel or opposed spins."]}, "run_times": {"relaxation_and_ground_state": ["The learned potential PET-MAD, first guess at the structure, which DFT may not use (10 atoms): 13 s on 4 vCPUs (AMD EPYC).", "r²SCAN single point, 11 runs: from 6 s (10 atoms, 160 k-points, light settings) to 77 s (20 atoms, 80 k-points, spin-polarised, light settings) on 4 vCPUs, summing to 4.0 min.", "r²SCAN relaxation, 2 runs (10 atoms, 5 steps): 21 s (192 k-points) and 24 s (450 k-points) on 4 vCPUs.", "r²SCAN single point with band energies (10 atoms, 288 k-points, bands at 242 k-points): 20 s on 4 vCPUs (AMD EPYC 9R45).", "Together these used 21 vCPU-minutes."]}}